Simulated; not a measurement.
{"formula": "KCrF6", "space_group": "R-3", "property": "band gap", "method": {"name": "HSE06, without phonons or spin–orbit coupling", "program": "dft", "known_error": "In our tests on 44 magnetic insulators of 3d metals, HSE06 missed the measured gap, mostly an edge of absorption, by 0.7 eV on average, and was usually too wide."}, "notes": ["Excitations within a partly filled d shell can absorb light far below this gap.", "Coordinates of k are in the reciprocal axes of the conventional cell.", "The remaining notes are on the crystal's structure and ground state.", "r²SCAN+U can choose the wrong magnetic order, or give one to a crystal that really has none."], "caution": "The crystal's structure or ground state is in some doubt; see the notes after the results.", "values": {"band_gap_eV": 2.82, "gap_type": "direct", "valence_top_at": "Γ", "conduction_bottom_at": "Γ", "least_direct_gap_eV": 2.82, "sizes_of_the_largest_moments_within_atomic_spheres_μB": {"Cr": 0.86}}, "structure": {"cell": {"a": 7.3, "c": 7.15}, "sites": [["K", "3a", 0, 0, 0], ["Cr", "3b", 0, 0, 0.5], ["F", "18f", 0.0704, 0.2232, 0.6431]], "relaxed_in": "r²SCAN+U (U = 1 eV on Cr)", "starting_structure": "a calculated one from the Materials Project"}, "ground_state": {"method": "r²SCAN+U", "program": "dft", "energy_above_hull_meV_per_atom": 0, "band_gap_eV": 0.83, "magnetic_order": "ferromagnetic", "kind_of_order_is_decided_in_this_method": false}, "notes_on_the_results": {"notes": ["Both edges belong to the majority spin.", "The valence bands are as high at a point near k = (0, 0, 0.24), to within 0.01 eV.", "The remaining notes are on the crystal's structure and ground state.", "The magnetic order is undecided, since the lowest states are too close to rank with confidence."]}, "run_times": {"this_property": ["HSE06 single point with band energies (8 atoms, 81 k-points, bands at 4 k-points, spin-polarised): 45 s on 16 vCPUs (Intel Xeon)."]}}